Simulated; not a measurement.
{"series": "Capture at the levels of Zr_Si in β-Si₃N₄", "what_changes": "the charge", "about": "These values are gathered from the members' own records, and the series may have further members that aren't given here. A pair of members is compared in the methods that have both. The methods disagree on it if two put it in opposite orders, each by more than any stated margin, and it's otherwise too close to tell if one is within that margin. Signs are counted likewise. A percentage is null where the mean size is within the margin. Agreement between methods doesn't show that they're right.", "quantities": [{"quantity": "the level above the valence band, in eV", "methods_and_checks": ["DFT, in supercells of 120 to 224 sites, with the screened hybrid HSE06, r²SCAN with 1/ε∞ of exact exchange (DD-r²SCAN), the middle-range hybrid HISS and plain r²SCAN. Each has its own band edges and its own curves, along the line between the two charges' minima. A small v is a vacancy. HSE06's levels passed their lab check, missing 55 measured ones, mostly in Si, Ge and GaN, by 0.13 eV on average (10% of the gap), while HISS's and r²SCAN's failed it. HSE06's differences within a host missed by 0.14 eV, nearly their own mean size, its only three in oxides were about 0.4 eV too shallow, and no gate oxide or silicon nitride was checked."], "members": [{"member": "(0/-1)", "HSE06": 4.47, "DD-r²SCAN": 5.03, "HISS": 5.02, "r²SCAN": 3.84}, {"member": "(-1/-2)", "HSE06": 5.12, "DD-r²SCAN": 5.81, "HISS": 5.82, "r²SCAN": 4.51}], "agreement": {"margin": 0.03, "all methods": {"on_each_member's_sign": {"disagree": 0}, "on_each_pair's_order": {"disagree": 0}}, "DD-r²SCAN against HSE06": {"on_each_member's_sign": {"disagree": 0}, "on_each_pair's_order": {"disagree": 0}, "mean_difference": 0.625, "mean_absolute_difference_as_percent_of_the_mean_size": 13.0, "mean_absolute_difference_in_changes_between_members_as_percent_of_their_mean_size": 20.0}, "HISS against HSE06": {"on_each_member's_sign": {"disagree": 0}, "on_each_pair's_order": {"disagree": 0}, "mean_difference": 0.625, "mean_absolute_difference_as_percent_of_the_mean_size": 13.0, "mean_absolute_difference_in_changes_between_members_as_percent_of_their_mean_size": 23.1}, "r²SCAN against HSE06": {"on_each_member's_sign": {"disagree": 0}, "on_each_pair's_order": {"disagree": 0}, "mean_difference": -0.62, "mean_absolute_difference_as_percent_of_the_mean_size": 12.9, "mean_absolute_difference_in_changes_between_members_as_percent_of_their_mean_size": 3.1}}}, {"quantity": "the mean of the two charges' relaxation energies, in eV", "methods_and_checks": ["DFT, in supercells of 120 to 224 sites, with the screened hybrid HSE06, r²SCAN with 1/ε∞ of exact exchange (DD-r²SCAN), the middle-range hybrid HISS and plain r²SCAN. Each has its own band edges and its own curves, along the line between the two charges' minima. A small v is a vacancy. These missed their lab check: 20 in HSE06, mostly in GaN, were too large by 0.17 eV on average (53% of their mean), as an offset and not a factor, though changes within a host were good to 28%."], "members": [{"member": "(0/-1)", "HSE06": 0.83, "DD-r²SCAN": 0.89, "HISS": 0.87, "r²SCAN": 0.85}, {"member": "(-1/-2)", "HSE06": 1.32, "DD-r²SCAN": 1.39, "HISS": 1.44, "r²SCAN": 1.25}], "agreement": {"margin": 0.03, "all methods": {"on_each_member's_sign": {"disagree": 0}, "on_each_pair's_order": {"disagree": 0}}, "DD-r²SCAN against HSE06": {"on_each_member's_sign": {"disagree": 0}, "on_each_pair's_order": {"disagree": 0}, "mean_difference": 0.065, "mean_absolute_difference_as_percent_of_the_mean_size": 6.0}, "HISS against HSE06": {"on_each_member's_sign": {"disagree": 0}, "on_each_pair's_order": {"disagree": 0}, "mean_difference": 0.08, "mean_absolute_difference_as_percent_of_the_mean_size": 7.4, "mean_absolute_difference_in_changes_between_members_as_percent_of_their_mean_size": 16.3}, "r²SCAN against HSE06": {"on_each_member's_sign": {"disagree": 0}, "on_each_pair's_order": {"disagree": 0}, "mean_difference": -0.025, "mean_absolute_difference_as_percent_of_the_mean_size": 4.2, "mean_absolute_difference_in_changes_between_members_as_percent_of_their_mean_size": 18.4}}}, {"quantity": "the classical barrier to capturing an electron, in eV, where the level is in the gap and the curves give one under 2.5", "methods_and_checks": ["DFT, in supercells of 120 to 224 sites, with the screened hybrid HSE06, r²SCAN with 1/ε∞ of exact exchange (DD-r²SCAN), the middle-range hybrid HISS and plain r²SCAN. Each has its own band edges and its own curves, along the line between the two charges' minima. A small v is a vacancy. These missed their lab check: half of 16 in HSE06 were 0.12 to 2.3 eV where the measured activation energy is under 0.09, so a high one doesn't show that the real capture is slow."], "members": [{"member": "(0/-1)", "r²SCAN": 0.06}, {"member": "(-1/-2)", "HSE06": 0.07, "DD-r²SCAN": 0.0, "HISS": 0.05}]}, {"quantity": "the classical barrier to capturing a hole, in eV, where the level is in the gap and the curves give one under 2.5", "methods_and_checks": ["DFT, in supercells of 120 to 224 sites, with the screened hybrid HSE06, r²SCAN with 1/ε∞ of exact exchange (DD-r²SCAN), the middle-range hybrid HISS and plain r²SCAN. Each has its own band edges and its own curves, along the line between the two charges' minima. A small v is a vacancy. These missed their lab check: half of 16 in HSE06 were 0.12 to 2.3 eV where the measured activation energy is under 0.09, so a high one doesn't show that the real capture is slow."], "members": [{"member": "(0/-1)", "note": "HSE06's is over 2.5."}, {"member": "(-1/-2)", "note": "HSE06's is over 2.5. r²SCAN's rests on an extended curve."}]}]}